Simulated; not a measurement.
{"formula": "YGaPo2", "space_group": "R-3m", "property": "effective masses", "method": {"name": "r²SCAN+rVV10 without spin–orbit coupling or phonons, as the bare bands' conductivity masses, averaged over each edge's carriers at 300 K", "program": "The DFT code and BoltzTraP2 26.3.1", "known_error": "In our tests on two lead chalcogenides, of whose gaps spin–orbit coupling takes much, masses without it were about four times the measured ones or more."}, "notes": ["A carrier's mass is the harmonic mean over directions.", "The distance to the next band is the least at one k-point, among the states within 0.1 eV of the edge.", "Coordinates of k are in the reciprocal axes of the conventional cell.", "The remaining notes are on the crystal's structure and ground state.", "Nearly all the compounds of Po from which the hull is built are copies of like elements' compounds, so a missing competing phase is likelier than usual.", "Without spin–orbit coupling, the gap in r²SCAN+rVV10 of a compound of Pb, Bi or Po can be far wider than the real one, as it is in PbTe and Bi₂Te₃.", "With spin–orbit coupling a gap in r²SCAN+rVV10 is usually too narrow, so it needn't be nearer the real one than the gap without."], "caution": "Some of these results are doubtful; see the notes after them.", "structure": {"cell": {"a": 4.439, "c": 23.029}, "sites": [["Ga", "3a", 0, 0, 0], ["Y", "3b", 0, 0, 0.5], ["Po", "6c", 0, 0, 0.2478]], "relaxed_in": "r²SCAN+rVV10", "starting_structure": "a guess, made by putting other elements into a known structure and scaling its cell"}, "values": {"electron_mass_mₑ": 0.45, "electron_masses_by_direction_mₑ": {"in the ab plane": 0.34, "along c": 1.2}, "electron_density_of_states_mass_mₑ": 1.5, "effective_density_of_conduction_states_at_300_K_per_cm3": 4.5e+19, "conduction_bottom_at": "zone-boundary point k = (0, 0.5, 1)", "distance_to_the_next_conduction_band_eV": 0.86, "hole_mass_mₑ": 0.15, "hole_masses_by_direction_mₑ": {"in the ab plane": 0.14, "along c": 0.18}, "hole_density_of_states_mass_mₑ": 0.14, "effective_density_of_valence_states_at_300_K_per_cm3": 1.4e+18, "valence_top_at": "zone-boundary point k = (0, 0, 1.5)", "distance_to_the_next_valence_band_eV": 1.19}, "ground_state": {"method": "r²SCAN+rVV10", "program": "dft", "energy_above_hull_meV_per_atom": 94, "magnetic_order": "none"}, "notes_on_the_results": {"notes": ["Spin–orbit coupling, which is left out, takes much of HSE06's gap, so the real masses may be far from these, and even several times lighter.", "With spin–orbit coupling HSE06 leaves little or no gap, so the real crystal may be a semimetal without these band edges.", "The remaining notes are on the crystal's structure and ground state.", "The crystal's strongest bonds, judged by their lengths, formed layers before its relaxation, and now form a three-dimensional network.", "Spin–orbit coupling takes the ground state's density of states at the Fermi level from 0.00 to 0.02 per eV per atom."]}, "run_times": {"this_property": ["r²SCAN+rVV10 single point with band energies, 4 runs (4 atoms, 196 k-points): from 19 s (bands at 58 k-points) to 55 s (bands at 255 k-points) on 4 vCPUs (Intel Xeon), summing to 2.3 min.", "r²SCAN+rVV10 single point with band energies, 2 runs (4 atoms, 196 k-points, bands at 320 k-points): 10 s each on 16 vCPUs (Intel Xeon).", "BoltzTraP2, band interpolation and Boltzmann transport (4 atoms, 2 bands, 727 irreducible k-points): 39 s on 4 vCPUs (AMD EPYC).", "Together these used 17 vCPU-minutes."]}}